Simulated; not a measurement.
{"formula": "La3Pt4In2Ge2", "space_group": "P-3m1", "property": "electric field gradients and quadrupole couplings", "method": {"name": "r²SCAN", "program": "dft", "known_error": "These runs use's own PAW data, which differ from the ground state's."}, "notes": ["The gradients are for atoms at rest. Vzz is the tensor's principal value of largest size. A coupling is the size of eQVzz/h, for the isotope's tabulated quadrupole moment Q (Stone, IAEA, INDC(NDS)-0833, 2021). A site's number counts its element's sites in the structure's order.", "Spin–orbit coupling is left out, which can move the gradients at and beside Pt and In. In our tests it moved some heavy elements' by next to nothing, and Bi's in Bi₂Se₃ by over half."], "caution": "Some of these results are doubtful; see the notes after them.", "structure": {"cell": {"a": 4.474, "c": 14.733}, "sites": [["La", "1a", 0, 0, 0], ["La", "2c", 0, 0, 0.2674], ["Pt", "2d", "1/3", "2/3", 0.1308], ["Pt", "2d", "1/3", "2/3", 0.6258], ["In", "2d", "1/3", "2/3", 0.4386], ["Ge", "2d", "1/3", "2/3", 0.8548]], "relaxed_in": "r²SCAN", "starting_structure": "a calculated one from the Alexandria database"}, "values": {"sites": {"La1": {"Vzz_1e21_V_per_m2": -5.09, "asymmetry": 0.0, "isotope": "139La", "quadrupole_coupling_size_MHz": 25.4, "highest_NQR_line_MHz": 5.43}, "La2": {"Vzz_1e21_V_per_m2": 1.36, "asymmetry": 0.0, "isotope": "139La", "quadrupole_coupling_size_MHz": 6.76, "highest_NQR_line_MHz": 1.45}, "Pt1": {"Vzz_1e21_V_per_m2": 42.0, "asymmetry": 0.0, "Vzz_axis": "along c"}, "Pt2": {"Vzz_1e21_V_per_m2": -5.11, "asymmetry": 0.0, "Vzz_axis": "along c (towards a neighbouring In)"}, "In": {"Vzz_1e21_V_per_m2": -6.46, "asymmetry": 0.0, "isotope": "115In", "quadrupole_coupling_size_MHz": 121, "highest_NQR_line_MHz": 20.1}, "Ge": {"Vzz_1e21_V_per_m2": 4.17, "asymmetry": 0.0, "isotope": "73Ge", "quadrupole_coupling_size_MHz": 19.7, "highest_NQR_line_MHz": 3.29}}}, "ground_state": {"method": "r²SCAN", "program": "dft", "energy_above_hull_meV_per_atom": 41, "magnetic_order": "none"}, "notes_on_the_results": {"notes": ["By Löwdin's projections in the DFT code, Pt1's d orbitals hold 9.00 electrons, and dxy + dx²−y² − (dxz + dyz)/2 − dz² is −0.14, with z along the axis of Vzz; Pt2's d orbitals hold 9.08 electrons, and dxy + dx²−y² − (dxz + dyz)/2 − dz² is +0.03, with z along the axis of Vzz. These counts move charge from anions to cations, so they compare only between sites with like neighbours, and to about 0.03 electron. A positive imbalance makes Vzz more positive, but uneven p orbitals, which aren't counted, often outweigh it.", "The gradient at Pt1 and Pt2 is what is left of large parts that cancel.", "At La1, La2, In and Ge, a coarser mesh of k-points may change the gradient by up to a quarter, or by 0.04 × 10²¹ V/m² where it is small.", "We haven't compared a gradient at Pt1 and Pt2 with measurement, so the known error doesn't cover it."]}, "run_times": {"this_property": ["r²SCAN single point with electric field gradients (11 atoms, 972 k-points): 49 s on 4 vCPUs (Intel Xeon).", "r²SCAN single point with electric field gradients on a coarser k-mesh as a check (11 atoms, 450 k-points): 52 s on 4 vCPUs (Intel Xeon).", "r²SCAN single point (11 atoms, 450 k-points): 71 s on 4 vCPUs (Intel Xeon).", "Together these used 11 vCPU-minutes."]}}